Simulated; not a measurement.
{"formula": "Ca5(PO4)3F", "space_group": "P6_3/m", "property": "relaxed structure and formation energy", "method": {"name": "r²SCAN", "program": "dft", "known_error": "On oxides and halides in our tests, it missed measured formation enthalpies by 0.07 eV per atom and volumes by 1% on average. Its competing phases and elements may have used any of our builds. Put on one zero, their energies agreed within 0.13 meV per atom in nine of ten, but about one magnetic run in fifty ended in another state."}, "notes": ["A learned potential took the relaxation's first steps, and DFT finished it. No distortion of lower symmetry was looked for, except any that an order of spins or orbitals brings, so the crystal may be unstable against one.", "The hull is built from a list of measured and predicted phases of these elements, in the same method. Most of those were relaxed by a learned potential and then loosely by DFT, which in a few left the potential's cell as it was.", "A label such as Ca1 counts that element's sites, in the structure's order.", "The formation energy is relative to fcc Ca, black P (measured enthalpies usually start from red P or else from white P, which lies higher), O₂ molecules and F₂ molecules.", "The gap in r²SCAN is typically 20 to 30% too narrow, by our tests."], "values": {"formation_energy_eV_per_atom": -3.257, "energy_above_hull_meV_per_atom": 0, "cohesive_energy_eV_per_atom": 5.9, "band_gap_eV": 6.41, "gap_is_direct": false, "least_direct_gap_eV": 6.45, "density_g_per_cm3": 3.21, "volume_Å3_per_atom": 12.42, "magnetic_order": "none", "dimensions_of_bonding": 3, "is_polar": false, "nearest_neighbours_Å": {"P–O": 1.54, "Ca–F": 2.3, "Ca–O": 2.34}, "neighbours": {"Ca1": "9 O (3 at 2.39, 3 at 2.44 and 3 at 2.80 Å)", "Ca2": "1 F at 2.30 Å and 6 O at 2.34 to 2.71 Å [distorted CaFO₆ pentagonal bipyramid]", "P": "4 O (3 at 1.54 and 1 at 1.55 Å)", "O1 and O3": "1 P at 1.54 Å and 3 Ca (2 at 2.34 to 2.47 and 1 at 2.71 to 2.80 Å)", "O2": "1 P at 1.55 Å and 3 Ca (1 at 2.36 and 2 at 2.44 Å)", "F": "3 Ca at 2.30 Å"}, "shortest_distances_of_other_pairs_Å": {"Ca–Ca": 3.42}, "lowest_mixture_of_other_formulas": [{"formula": "Ca3(PO4)2", "space_group": "R3", "share_of_atoms": 0.929, "formation_energy_eV_per_atom": -3.138, "structure_is_from": "the Materials Project"}, {"formula": "CaF2", "space_group": "Fm-3m", "share_of_atoms": 0.071, "formation_energy_eV_per_atom": -4.245, "structure_is_from": "the Materials Project"}], "energy_above_that_mixture_meV_per_atom": -40}, "measured": ["Measured at an unlisted temperature: a = 9.372 Å and c = 6.883 Å (source paper unknown; COD 2104755). The relaxed volume is 0.3% smaller. In the measured cell, the relaxed fractional coordinates put every atom within 0.02 Å of its measured place.", "The measured hardness is 4.9 GPa, a Knoop hardness, under a load of 200 g, by diamond indentation, on a single crystal (Hopkins et al., Technical Report AFAL-TR-70-249, 1970).", "The measured Debye temperature is 550 K, fitted between 7 and 20 K, from the low-temperature heat capacity, on a single crystal (Hopkins et al., Technical Report AFAL-TR-70-249, 1970).", "The measured melting point is 1918 K (quoted by Hopkins et al., Technical Report AFAL-TR-70-249, 1970).", "The measured heat capacity is 17.9 J/(K·mol of atoms), at 298 K (assessed by Robie and Hemingway, U.S. Geological Survey Bulletin 2131, 1995).", "The measured standard entropy is 18.47 J/(K·mol of atoms), at 298 K (assessed by Robie and Hemingway, U.S. Geological Survey Bulletin 2131, 1995).", "The measured mean linear thermal expansion is 13.5 × 10⁻⁶/K, from room temperature to about 1,170 K, by x-ray diffraction, on a powder (Hovis et al., 2015).", "The measured linear thermal expansion is 13 × 10⁻⁶/K, along c, from room temperature to about 1,170 K, by x-ray diffraction, on a powder (Hovis et al., 2015). Expansion usually quickens as a crystal warms, so a value that takes in higher temperatures tends to lie above the one at 300 K.", "The measured linear thermal expansion is 13.4 × 10⁻⁶/K, in the basal plane, from room temperature to about 1,170 K, by x-ray diffraction, on a powder (Hovis et al., 2015). Expansion usually quickens as a crystal warms, so a value that takes in higher temperatures tends to lie above the one at 300 K.", "The measured thermal conductivity of the lattice is 2 W/(m K), a typical value, at room temperature, by stationary heat flow, on undoped and neodymium-doped single crystals (Hopkins et al., Technical Report AFAL-TR-70-249, 1970).", "The measured refractive index is 1.628, for light polarised along c, in white light, with oils standardised in sodium light, by immersion in oils, on a powder (Swanson et al., NBS Monograph 25, Section 3, 1964).", "The measured refractive index is 1.633, for light polarised in the basal plane, in white light, with oils standardised in sodium light, by immersion in oils, on a powder (Swanson et al., NBS Monograph 25, Section 3, 1964).", "The measured elastic constants are C₁₁ = 152 GPa, C₁₂ = 50 GPa, C₁₃ = 63.1 GPa, C₃₃ = 185.7 GPa and C₄₄ = 42.8 GPa, by ultrasound, on a single crystal (Sha et al., Journal of Applied Physics, 1994).", "Measured: density 3.2 g/cm³ (fluorapatite, 298 K).", "Measured: density 3.2007 g/cm³ (fluorapatite, 298 K, X-ray density, X-ray diffraction).", "Measured: formation enthalpy -13744 kJ/mol for Ca10(PO4)6F2 (apatite, 298.15 K).", "Measured: formation enthalpy -3287.4 kcal/mol for Ca10F2(PO4)6 (fluorapatite).", "Measured: volume 12.47 Å³/atom (diffraction).", "Measured: volume 12.52 Å³/atom (diffraction)."], "structure": {"cell": {"a": 9.365, "c": 6.869}, "sites": [["Ca", "4f", "1/3", "2/3", 0.0009], ["Ca", "6h", 0.0053, 0.2478, 0.25], ["P", "6h", 0.3986, 0.3686, 0.25], ["O", "6h", 0.1576, 0.6727, 0.25], ["O", "6h", 0.5333, 0.1225, 0.25], ["O", "12i", 0.0856, 0.3415, 0.5696], ["F", "2a", 0, 0, 0.25]], "relaxed_in": "r²SCAN", "before_relaxation": {"source": "a measured one from the Crystallography Open Database", "space_group": "P6_3/m", "cell": {"a": 9.372, "c": 6.883}, "sites": [["Ca", "4f", "1/3", "2/3", 0.0011], ["Ca", "6h", 0.0071, 0.249, 0.25], ["P", "6h", 0.3984, 0.369, 0.25], ["O", "6h", 0.1575, 0.6731, 0.25], ["O", "6h", 0.5335, 0.1211, 0.25], ["O", "12i", 0.084, 0.3411, 0.5708], ["F", "2a", 0, 0, 0.25]]}}, "notes_on_the_results": {"notes": ["Through its 9 O, Ca1 shares faces with 2 Ca, edges with 6 Ca and 3 P, and corners with 3 P. Through its 6 O and 1 F, Ca2 shares edges with 4 Ca and 1 P, and corners with 6 Ca and 4 P. Through its 4 O, P shares edges with 3 Ca, and corners with 6 Ca.", "No other structure of this formula was found to lie lower.", "The relaxed crystal is itself among the listed phases, one from the Materials Project, and the Materials Project or the COD lists a sample in its space group.", "No moments survive from a start with parallel spins.", "The band gap is indirect, from a point near k = (0.16, 0.16, 0) to Γ. At their nearest, the two edges' k-points lie 0.21 Å⁻¹ apart. The least direct gap lies at Γ. Here k is in the reciprocal axes of the conventional cell."]}, "run_times": {"relaxation_and_ground_state": ["The learned potential PET-MAD, first guess at the structure, which DFT may not use (42 atoms): 18 s on 4 vCPUs (Intel Xeon).", "r²SCAN single point, 2 runs (42 atoms): 11 s (36 k-points, spin-polarised) and 11 s (96 k-points) on 16 vCPUs (AMD EPYC).", "r²SCAN relaxation (42 atoms, 36 k-points, 5 steps): 12 s on 16 vCPUs (AMD EPYC).", "r²SCAN single point with band energies, 2 runs (42 atoms, 36 k-points): 14 s (bands at 17 k-points) and 21 s (bands at 49 k-points) on 16 vCPUs (AMD EPYC).", "Together these used 20 vCPU-minutes."]}}